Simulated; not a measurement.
{"formula": "Bi5MnFe4O15", "space_group": "P1", "property": "band gap", "method": {"name": "HSE06, without phonons or spin–orbit coupling, but for the values that name the coupling", "program": "dft", "known_error": "In our tests on 44 magnetic insulators of 3d metals, HSE06 missed the measured gap, mostly an edge of absorption, by 0.7 eV on average, and was usually too wide."}, "notes": ["Whether the gap is direct is left open, since the calculated cell is nearly 5 copies of a smaller one, whose bands it folds together.", "Excitations within a partly filled d shell can absorb light far below this gap.", "That is with the moments along c, and is only an estimate, since a magnet's band edges may be other states in the two methods.", "The remaining notes are on the crystal's structure and ground state.", "r²SCAN+U can choose the wrong magnetic order, or give one to a crystal that really has none."], "structure": {"cell": {"a": 5.685, "b": 9.663, "c": 12.347, "alpha": 97.81, "beta": 101.87, "gamma": 105.3}, "sites": [["Bi", "1a", 0, 0, 0], ["Bi", "1a", 0.0851, 0.9003, 0.3008], ["Bi", "1a", 0.1927, 0.8003, 0.6008], ["Bi", "1a", 0.3003, 0.7031, 0.9038], ["Bi", "1a", 0.3947, 0.5962, 0.1981], ["Bi", "1a", 0.4961, 0.4981, 0.5048], ["Bi", "1a", 0.5838, 0.3966, 0.7941], ["Bi", "1a", 0.6963, 0.3022, 0.1008], ["Bi", "1a", 0.8023, 0.1993, 0.3968], ["Bi", "1a", 0.8874, 0.0983, 0.6983], ["Mn", "1a", 0.3182, 0.2461, 0.2707], ["Mn", "1a", 0.8192, 0.7436, 0.7692], ["Fe", "1a", 0.0163, 0.5463, 0.3678], ["Fe", "1a", 0.1013, 0.4442, 0.6664], ["Fe", "1a", 0.2053, 0.3437, 0.9642], ["Fe", "1a", 0.4027, 0.1419, 0.5638], ["Fe", "1a", 0.5143, 0.049, 0.8699], ["Fe", "1a", 0.605, 0.9454, 0.1662], ["Fe", "1a", 0.7015, 0.8417, 0.4669], ["Fe", "1a", 0.9085, 0.6448, 0.0667], ["O", "1a", 0.0279, 0.6307, 0.7138], ["O", "1a", 0.0372, 0.6381, 0.2356], ["O", "1a", 0.074, 0.4792, 0.0483], ["O", "1a", 0.0935, 0.4534, 0.507], ["O", "1a", 0.0984, 0.9737, 0.5034], ["O", "1a", 0.201, 0.9017, 0.8599], ["O", "1a", 0.2207, 0.4334, 0.8337], ["O", "1a", 0.2616, 0.2726, 0.6474], ["O", "1a", 0.2586, 0.4292, 0.3149], ["O", "1a", 0.2989, 0.2613, 0.1162], ["O", "1a", 0.3061, 0.774, 0.0962], ["O", "1a", 0.3814, 0.6958, 0.4558], ["O", "1a", 0.417, 0.2384, 0.4319], ["O", "1a", 0.435, 0.2271, 0.9204], ["O", "1a", 0.4578, 0.0786, 0.2501], ["O", "1a", 0.4911, 0.0607, 0.7113], ["O", "1a", 0.4878, 0.5646, 0.6987], ["O", "1a", 0.5833, 0.5003, 0.0518], ["O", "1a", 0.6392, 0.0381, 0.0372], ["O", "1a", 0.632, 0.0239, 0.5186], ["O", "1a", 0.686, 0.875, 0.85], ["O", "1a", 0.6804, 0.853, 0.309], ["O", "1a", 0.7308, 0.3727, 0.3018], ["O", "1a", 0.7705, 0.3005, 0.6492], ["O", "1a", 0.8341, 0.8394, 0.6421], ["O", "1a", 0.8421, 0.8284, 0.1178], ["O", "1a", 0.8765, 0.6793, 0.4511], ["O", "1a", 0.8927, 0.6577, 0.9055], ["O", "1a", 0.9064, 0.1733, 0.9042], ["O", "1a", 0.9587, 0.0946, 0.2574]], "relaxed_in": "r²SCAN+U (U = 1.7 eV on Mn and 2.5 eV on Fe)", "starting_structure": "a calculated one from the Materials Project"}, "values": {"band_gap_eV": 2.69, "gap_type": null, "least_direct_gap_eV": null, "band_gap_with_spin_orbit_eV": 2.68, "sizes_of_the_largest_moments_within_atomic_spheres_μB": {"Fe": 3.96, "Mn": 3.26, "O": 0.11}}, "ground_state": {"method": "r²SCAN+U", "program": "dft", "energy_above_hull_meV_per_atom": 16, "band_gap_eV": 1.45, "band_gap_with_spin_orbit_eV": 1.44, "magnetic_order": "ferrimagnetic"}, "notes_on_the_results": {"notes": ["The gap with spin–orbit coupling is HSE06's, less the 0.01 eV that the coupling takes from the gap in r²SCAN+U on this structure.", "The remaining notes are on the crystal's structure and ground state.", "Its opposed Mn and Fe moments are equal, as in an antiferromagnet, and it counts as ferrimagnetic only because no symmetry relates their sites."]}, "run_times": {"this_property": ["HSE06 single point with band energies (50 atoms, 16 k-points, bands at 7 k-points, spin-polarised): 3.4 min on 32 vCPUs (AMD EPYC)."]}}